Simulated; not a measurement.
{"material": "amorphous Ge₁₈Sn₁₀Se₇₂", "family": "selector and phase-change alloys", "design": {"base": "Se", "second": "Sn", "second_percent": 10, "third": "Ge", "third_percent": 18, "fourth": null, "fourth_percent": 0}, "nominal_atomic_percent": {"Ge": 18.0, "Se": 72.0, "Sn": 10.0}, "method": "One cell of this glass, which learned potentials quenched from the melt and DFT then relaxed. One cell's values scatter about the glass's. The melts were cooled under a load, which was chosen to bring six trial glasses near their measured densities. So fast a quench leaves more disorder than a real glass has, and the composition may really crystallise or unmix. VASP then calculated the cells in r²SCAN+rVV10 at one k-point, without spin. A cell counts as relaxed if no force is over 0.15 eV/Å. A learned potential proposes how the ions follow a strain or a field, and directions in which it slides are pinned. That can leave one cell's modulus a fifth too high. The moduli are Voigt's averages, an upper bound. Neighbours are counted within 0.4 Å of the sum of their covalent radii but not across four-membered rings, and their means are over the atoms. The mean bond length averages each kind of bond's median. The formation energy is from the elements' crystals and molecules, whose runs had their own cutoff and k-meshes, with no correction. The electrons' responses are plain r²SCAN's. The spectrum is of independent electrons on a finer mesh, with the empty bands raised by HSE06's shift. Tauc's line is fitted where α is 100,000 to 400,000 per cm. The index is at 1550 nm, from that spectrum alone. The index leaves out the defects' absorption, below the Tauc gap or under 0.25 eV in r²SCAN. A nearly gapless cell's index can be a fifth from the others'.", "check_against_measurements": {"summary": "Against measurements on chalcogenide films and glasses, this method's mean error, and its root-mean-square error in a change, were: density 3% low and 4% (32 cases, and 1 with no value); Young's modulus 14% low and 20% (32 cases); index 7% high and 11% (18 cases); dielectric constant κ 4% high and 24% (8 cases, and 2 with no value); Tauc gap 22% low and 29% (27 cases). Over amorphous materials of all sorts, they were 1% high and 2% for 50 bond lengths, and 1% high and 13% for 53 coordination numbers. Between like materials the Tauc gap did no better than predicting no change. There were too few cases to judge dielectric constant κ. No formation energy or thermal conductivity was compared.", "properties": {"density": {"bar": "met", "least_change_taken_as_resolved": "10%"}, "Young's modulus": {"bar": "missed, with an error in a change of 20%, against a bar of 13% and 44% for predicting no change", "least_change_taken_as_resolved": "22%"}, "refractive index": {"bar": "missed, with an error in a change of 11%, against a bar of 3.5% and 22% for predicting no change", "least_change_taken_as_resolved": "13%"}, "mean bond length": {"bar": "missed, with an error in a change of 2.7% among films, against a bar of 2% and 22% for predicting no change", "least_change_taken_as_resolved": "4%"}, "mean coordination number": {"bar": "missed, with an error in a change of 13% (15% among films), against a bar of 10% and 69% for predicting no change", "least_change_taken_as_resolved": "17%"}}, "failed": {"Tauc gap, between like materials": "an error in a change of 29%, against a bar of 9% and 24% for predicting no change"}}, "atoms_in_the_cell": {"Ge": 18, "Se": 72, "Sn": 10}, "density_g_per_cm3": 4.376, "youngs_modulus_gpa": 13.848, "mean_coordination": 2.58, "mean_bond_length_angstrom": 2.441, "formation_energy_ev_per_atom": -0.203, "static_dielectric_constant": 9.009, "refractive_index": 2.505, "tauc_gap_ev": 1.594, "bulk_modulus_gpa": 10.121, "shear_modulus_gpa": 5.443, "electronic_dielectric_constant": 6.14, "hse06_gap_between_levels_at_gamma_ev": 1.728, "failures": [], "structure_from_the_learned_potential": {"cubic_cell_side_angstrom": 14.456, "positions_angstrom": {"Ge": [[12.615, 5.639, 8.796], [3.958, 10.603, 2.128], [10.248, 8.398, 3.996], [0.176, 8.421, 10.025], [6.48, 6.139, 8.963], [0.878, 5.734, 2.296], [3.982, 4.556, 7.195], [12.224, 14.34, 14.011], [9.375, 4.182, 10.036], [7.926, 2.501, 2.793], [6.86, 7.432, 0.568], [5.611, 2.54, 5.356], [7.358, 6.109, 12.421], [12.637, 14.04, 5.823], [13.106, 9.675, 12.363], [0.594, 8.822, 2.192], [8.826, 5.417, 2.683], [12.432, 2.805, 6.866]], "Se": [[1.307, 3.481, 13.279], [12.213, 9.13, 5.119], [11.975, 12.811, 3.938], [4.956, 9.235, 3.803], [5.838, 7.819, 7.4], [4.145, 9.639, 14.426], [9.228, 0.534, 2.54], [9.871, 9.849, 8.676], [9.183, 11.976, 9.425], [4.472, 1.667, 10.888], [9.188, 9.93, 2.51], [2.117, 5.906, 6.746], [11.527, 4.984, 6.79], [6.883, 6.783, 2.834], [5.778, 12.159, 11.527], [7.87, 3.901, 11.841], [3.128, 0.441, 14.388], [13.903, 7.449, 12.055], [1.694, 10.877, 2.745], [9.904, 12.46, 5.073], [10.906, 1.183, 6.159], [6.795, 0.819, 14.071], [10.772, 9.653, 12.47], [10.131, 1.883, 10.031], [12.452, 13.675, 11.721], [14.159, 10.842, 14.139], [5.57, 2.09, 3.035], [3.063, 10.09, 6.349], [3.448, 2.328, 6.461], [14.192, 2.807, 5.298], [6.474, 9.736, 0.07], [2.119, 12.165, 12.181], [11.172, 1.767, 2.139], [8.807, 3.9, 4.509], [8.603, 8.035, 5.638], [0.346, 0.571, 5.707], [9.009, 12.906, 13.654], [7.189, 7.622, 10.641], [10.932, 6.525, 2.714], [2.559, 8.402, 10.13], [0.014, 4.225, 9.198], [0.268, 7.301, 3.984], [8.233, 4.808, 8.045], [1.807, 14.317, 9.104], [0.461, 1.867, 11.84], [11.144, 5.642, 10.698], [5.02, 11.669, 9.362], [4.593, 4.802, 9.49], [10.864, 12.676, 0.622], [13.475, 4.348, 1.858], [13.517, 7.708, 8.077], [13.818, 10.631, 10.312], [7.272, 11.441, 6.489], [11.175, 2.001, 14.253], [5.841, 4.862, 5.754], [12.987, 9.699, 1.39], [8.408, 3.897, 0.925], [3.668, 13.494, 5.643], [14.29, 14.334, 0.749], [5.396, 6.077, 13.742], [1.21, 10.945, 7.477], [8.12, 0.703, 9.628], [8.938, 7.017, 13.948], [12.776, 12.559, 7.677], [4.795, 2.047, 14.264], [7.243, 1.081, 6.272], [2.14, 2.341, 2.996], [1.591, 7.32, 0.659], [4.808, 12.831, 1.869], [13.092, 2.331, 9.118], [6.869, 12.678, 2.946], [2.909, 4.504, 2.522]], "Sn": [[7.378, 9.975, 4.339], [3.298, 7.949, 7.702], [2.352, 11.826, 9.652], [4.371, 0.139, 8.172], [2.467, 0.24, 11.793], [0.5, 2.369, 1.004], [11.116, 10.855, 6.694], [10.431, 12.073, 11.673], [6.124, 13.402, 5.324], [6.471, 0.226, 11.579]]}}, "structure_relaxed_by_dft": {"cubic_cell_side_angstrom": 14.587, "positions_angstrom": {"Ge": [[12.71, 5.686, 8.89], [3.921, 10.6, 2.293], [10.31, 8.48, 4.009], [0.16, 8.515, 10.072], [6.558, 6.206, 9.051], [0.79, 5.699, 2.278], [4.081, 4.637, 7.223], [12.327, 14.46, 14.109], [9.454, 4.266, 10.139], [7.971, 2.51, 2.788], [6.929, 7.507, 0.63], [5.695, 2.578, 5.393], [7.418, 6.182, 12.557], [12.717, 14.175, 5.843], [13.256, 9.768, 12.449], [0.527, 8.815, 2.235], [8.868, 5.455, 2.707], [12.585, 2.809, 6.973]], "Se": [[1.469, 3.474, 13.428], [12.299, 9.241, 5.075], [11.991, 13.007, 3.927], [5.013, 9.305, 3.959], [5.907, 7.886, 7.492], [4.144, 9.625, 0.133], [9.269, 0.539, 2.526], [9.942, 10.024, 8.681], [9.365, 12.161, 9.482], [4.516, 1.739, 11.062], [9.217, 9.985, 2.505], [2.224, 5.991, 6.717], [11.609, 4.974, 6.9], [6.936, 6.824, 2.892], [5.899, 12.397, 11.605], [7.925, 3.978, 11.94], [3.199, 0.36, 14.508], [14.032, 7.534, 12.115], [1.637, 10.836, 2.887], [9.929, 12.596, 5.078], [11.015, 1.171, 6.358], [6.876, 0.769, 14.229], [10.912, 9.763, 12.561], [10.166, 1.951, 10.124], [12.589, 13.806, 11.818], [14.306, 10.897, 14.266], [5.607, 2.09, 3.072], [3.119, 10.167, 6.48], [3.527, 2.409, 6.519], [14.295, 2.813, 5.34], [6.469, 9.82, 0.207], [2.208, 12.299, 12.237], [11.22, 1.773, 2.123], [8.879, 3.891, 4.506], [8.697, 8.201, 5.697], [0.299, 0.569, 5.724], [9.105, 12.976, 13.702], [7.251, 7.68, 10.752], [10.987, 6.554, 2.786], [2.547, 8.385, 10.213], [0.007, 4.307, 9.293], [0.036, 7.234, 3.952], [8.337, 4.91, 8.143], [1.921, 14.513, 9.179], [0.528, 1.911, 11.987], [11.262, 5.674, 10.818], [5.165, 11.896, 9.42], [4.637, 4.89, 9.538], [10.95, 12.793, 0.571], [13.567, 4.293, 1.715], [13.631, 7.749, 8.133], [13.959, 10.738, 10.389], [7.341, 11.583, 6.539], [11.263, 1.989, 14.367], [5.965, 4.904, 5.799], [13.103, 9.762, 1.362], [8.436, 3.938, 0.934], [3.739, 13.675, 5.767], [14.392, 14.456, 0.727], [5.454, 6.182, 13.885], [1.307, 11.017, 7.686], [8.148, 0.833, 9.659], [8.991, 7.104, 14.093], [12.923, 12.603, 7.619], [4.884, 1.971, 14.483], [7.325, 1.09, 6.309], [2.107, 2.321, 3.0], [1.589, 7.336, 0.72], [4.738, 12.844, 1.974], [13.303, 2.359, 9.206], [6.84, 12.768, 2.984], [2.84, 4.491, 2.492]], "Sn": [[7.437, 10.12, 4.378], [3.362, 8.005, 7.805], [2.523, 12.061, 9.727], [4.497, 0.243, 8.264], [2.538, 0.272, 11.925], [0.535, 2.338, 0.958], [11.184, 10.969, 6.645], [10.583, 12.173, 11.754], [6.176, 13.549, 5.376], [6.566, 0.343, 11.687]]}}, "run_times": ["melt and quench on a learned NEP in LAMMPS, and an anneal on PET-MAD-S 1.6, 6 runs (100 atoms): 1,417 to 1,509 s each on 4 vCPUs (AMD EPYC).", "r²SCAN+rVV10 relaxation in VASP, 6 runs (100 atoms): 482 to 1,721 s each on 16 vCPUs (AMD EPYC).", "r²SCAN response to a field in VASP, 4 runs (100 atoms): 2,446 to 4,049 s each on 16 vCPUs (AMD EPYC, Intel Xeon).", "r²SCAN+rVV10 force constants in VASP, 4 runs (100 atoms): 535 to 815 s each on 16 vCPUs (AMD EPYC).", "r²SCAN+rVV10 elastic constants in VASP, 6 runs (100 atoms): 649 to 1,700 s each on 16 vCPUs (AMD EPYC, Intel Xeon).", "HSE06 levels in VASP, 4 runs (100 atoms): 171 to 247 s each on 16 vCPUs (AMD EPYC).", "r²SCAN optical spectrum in VASP, 4 runs (100 atoms): 463 to 686 s each on 16 vCPUs (AMD EPYC, Intel Xeon)."]}